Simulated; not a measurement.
{"formula": "BaAu2SnSb", "space_group": "I-4m2", "property": "Mössbauer parameters", "of": {"nucleus": "121Sb"}, "method": {"name": "r²SCAN+rVV10", "program": "dft", "known_error": "In our tests its isomer shifts missed 16 measured ones by 0.5 mm/s on average, and its quadrupole couplings missed 83 measured ones of various elements, three of them Sb's, by 10% in the median."}, "notes": ["The parameters are for atoms at rest. Velocities are for the γ ray of 37.13 keV. The coupling is eQVzz, for the ground level's tabulated quadrupole moment Q of −543 mb (Stone, IAEA, INDC(NDS)-0833, 2021).", "The isomer shift is against InSb, from the density at the nucleus by a straight line that is fitted to the measured shifts of 16 sites. In our tests that line put InSb itself at +0.47 mm/s, and not at zero. How well it ranks similar crystals hasn't been tested.", "Spin–orbit coupling is left out, which can move the gradients at and beside Au, Sn and Sb. In our tests it moved some heavy elements' by next to nothing, and Bi's in Bi₂Se₃ by over half."], "structure": {"cell": {"a": 4.759, "c": 11.637}, "sites": [["Ba", "2a", 0, 0, 0], ["Au", "4e", 0, 0, 0.3827], ["Sn", "2c", 0, 0.5, 0.25], ["Sb", "2d", 0, 0.5, 0.75]], "relaxed_in": "r²SCAN+rVV10", "starting_structure": "a calculated one from the Alexandria database"}, "values": {"sites": {"Sb": {"isomer_shift_mm_per_s": -1.31, "quadrupole_coupling_mm_per_s": 6.61, "Vzz_1e21_V_per_m2": -15.1, "asymmetry": 0, "Vzz_axis": "along c"}}}, "ground_state": {"method": "r²SCAN+rVV10", "program": "dft", "energy_above_hull_meV_per_atom": 94, "magnetic_order": "none"}, "notes_on_the_results": {"notes": ["By Löwdin's projections, Sb's valence shell holds 1.71 s and 3.48 p electrons, of which the p orbital along the axis of Vzz holds 1.27 electrons, and the two across it 1.10 each on average. These counts move charge from anions to cations, so they compare only between sites with like neighbours, and to about 0.03 electron. In our tests an imbalance of under 0.2 electron followed the gradient poorly. In a few test crystals an s electron was worth about −19 mm/s of shift, and a p electron +1."]}, "run_times": {"this_property": ["r²SCAN+rVV10 single point with electric field gradients (5 atoms, 3,087 k-points): 12 s on 16 vCPUs (AMD EPYC).", "r²SCAN+rVV10 single point with electric field gradients (5 atoms, 1,600 k-points): 56 s on 4 vCPUs (Intel Xeon).", "r²SCAN+rVV10 single point (5 atoms, 864 k-points): 53 s on 4 vCPUs (Intel Xeon).", "Together these used 10 vCPU-minutes."]}}